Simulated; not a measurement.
{"formula": "Ti3MoAs4", "space_group": "P-3m1", "property": "orbital make-up of the electronic states", "method": {"name": "r²SCAN, with Löwdin's projections of the states", "program": "our DFT code", "known_error": "In our tests on 61 crystals, our DFT code and VASP agreed within 0.05 eV on a centre and 1 point on a share nine times in ten, but another choice of orbitals often changes a share by 10 to 60% of itself, and typically moves a centre by 0.1 eV, or by 0.3 for an early metal's d and 0.7 for a metal's p."}, "notes": ["Our DFT code projects the states on free atoms' orbitals, made orthogonal by Löwdin's method, and our own script averages over energy, so counts and shares are approximate.", "A shell's centre is the mean energy of the middle 80% of its filled states, over all its element's atoms, and its marks are the means around their 10% and 90% points. Its count includes its share of the bonds, so a formally empty shell has one too.", "Energies are from the Fermi level, and states are counted down to −17 eV. A shell may have gaps between its marks, so its centre is a mean and needn't be a level. Weight in a distant band can pull a mark far out, and the centre too.", "Densities of states are of both spins, and are converged to about 5%, except beside narrow peaks and in dips. Those at the Fermi level are averaged over about 0.1 eV, so beside a steep edge they take in its tail.", "The rest of the states lies in shells that aren't named, such as most elements' outer s, or in no orbital, as between the atoms. Most metals' empty p shells aren't projected on, so their neighbours' counts and shares take in part of that weight."], "caution": "The crystal's structure or ground state is in some doubt; see the notes after the results.", "structure": {"cell": {"a": 3.562, "c": 12.57}, "sites": [["Ti", "1a", 0, 0, 0], ["Ti", "2c", 0, 0, 0.2473], ["Mo", "1b", 0, 0, 0.5], ["As", "2d", "1/3", "2/3", 0.1237], ["As", "2d", "1/3", "2/3", 0.6262]], "relaxed_in": "r²SCAN", "starting_structure": "a calculated one from the Materials Project"}, "values": {"filled_shells": {"Ti 3d": {"electrons_per_atom": 2.9, "centre_eV": -2.34, "lower_mark_eV": -6.4, "upper_mark_eV": -0.3}, "Mo 4d": {"electrons_per_atom": 5.3, "centre_eV": -2.83, "lower_mark_eV": -6.7, "upper_mark_eV": -0.5}, "As 4s": {"electrons_per_atom": 1.6, "centre_eV": -11.69, "lower_mark_eV": -12.6, "upper_mark_eV": -9.9}, "As 4p": {"electrons_per_atom": 3.8, "centre_eV": -3.82, "lower_mark_eV": -5.6, "upper_mark_eV": -2.1}}, "states_at_the_fermi_level_per_eV_per_atom": 0.52, "mean_states_per_eV_per_atom_in_ranges_from_the_fermi_level": {"−1.5 to 0 eV": 0.5, "−0.3 to 0 eV": 0.55, "0 to 0.3 eV": 0.71, "0 to 1.5 eV": 0.95}, "shares_at_the_fermi_level_percent": {"Ti 3d": 71, "Mo 4d": 18, "As 4p": 6, "the rest": 4}, "states_at_the_fermi_level_per_eV_per_atom_of_its_element": {"Ti 3d": 0.99, "Mo 4d": 0.77, "As 4s": 0.005, "As 4p": 0.066}}, "ground_state": {"method": "r²SCAN", "program": "our DFT code", "energy_above_hull_meV_per_atom": 67, "magnetic_order": "antiferromagnetic"}, "notes_on_the_results": {"notes": ["Within 1.5 eV of the Fermi level the density of states, per eV and atom and averaged over about 0.1 eV, is highest (1.36) at the upper end of that range. Within 1.5 eV of the Fermi level it is lowest (0.34) at −1.15 eV.", "The remaining notes are on the crystal's structure and ground state.", "Only some starts reach its moments, and DFT often gives such a metal moments that the real one lacks, so this one's may not be real."]}, "run_times": {"this_property": ["Our DFT code, r²SCAN single point with density of states (16 atoms, 180 k-points, 1,188-point k-mesh for the density of states, spin-polarised): 5.0 min on 16 vCPUs (Intel Xeon)."]}}